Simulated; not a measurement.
{"formula": "Lu(SeO3)F", "space_group": "P2_1/m", "property": "point defect", "of": {"defect": "interstitial Lu"}, "method": {"name": "r²SCAN supercell at one k-point, searched from several starting structures in PBEsol, corrected for its size, and set against HSE06's band edges", "program": "VASP 6.6.1, with our DFT code for the band edges and the permittivity, and pydefect 0.10.1 for the correction"}, "notes": ["Charges from +3 to +1 were calculated, in a supercell of 48 atoms whose images lie 9.5 Å apart. There, at one mean-value k-point, away from Γ, VASP relaxed six defect structures with PBEsol, and then, with r²SCAN, the best at each charge that the defect held. A relaxation stops, often at its first step in the second functional, once it is predicted to gain under 4 meV more in the first or 8 meV in the second, and that gain is counted. One that runs out of steps may have up to 50 meV left. The size correction (after Kumagai and Oba) uses a static permittivity of 4.9 to 10.1 by axis.", "Each charge's spin was chosen at a k-point that splits degenerate levels, and in PBEsol unless another came close there, so a higher one may be the true one. Only its likeliest places were calculated, so a lower one may have been missed. Only the nearest neighbours are listed, so longer bonds may be left out.", "The remaining notes are on the crystal's structure and ground state.", "The gap in r²SCAN is typically 20 to 30% too narrow, by our tests."], "caution": "Some of these results are doubtful; see the notes after them.", "values": {"stable_charges": null, "transition_levels": null, "formation_energy_with_fermi_level_at_valence_band_top_eV": null, "formation_energy_with_fermi_level_in_mid_gap_eV": null}, "structure": {"cell": {"a": 4.304, "b": 6.89, "c": 6.485, "beta": 95.08}, "sites": [["Lu", "2e", 0.0382, 0.25, 0.129], ["Se", "2e", 0.8181, 0.25, 0.6472], ["O", "2e", 0.0809, 0.25, 0.4732], ["O", "4f", 0.0499, 0.5725, 0.1796], ["F", "2e", 0.5372, 0.25, 0.1368]], "relaxed_in": "r²SCAN", "starting_structure": "a calculated one from the Materials Project"}, "ground_state": {"method": "r²SCAN", "program": "our DFT code", "energy_above_hull_meV_per_atom": 2, "magnetic_order": "none"}, "notes_on_the_results": {"notes": ["The band edges are HSE06's, by our DFT code, 5.4 eV apart. Aligned by the mean electrostatic potential, HSE06's valence-band top lies 0.61 eV below r²SCAN's, and its conduction-band bottom 0.48 eV above r²SCAN's, whose gap is 4.32 eV with the supercell's settings. Unless it is said below, a deep level stays put while those edges move, so its depth changes by that edge's shift.", "The defect's levels aren't settled, since at a charge of +1 the whole cell rearranged. Started from the same rearrangement, the perfect supercell gains nothing that matters in PBEsol, so the rearrangement is the defect's own, and reaches too far for this cell.", "The study goes on without counting those runs of the defect, so none of the numbers below is settled. That leaves no calculated state at a charge of +1, though one there may be stable. It may lie far lower, so any formation energy below may be far too high, and any charge beyond those that were calculated is a guess. As the Fermi level rises through the gap, the defect's charge goes from +3 to +2, then +1, then 0. (+3/+2) lies 2.30 eV above the valence-band top and 3.11 eV below the conduction-band bottom. (+2/+1) isn't settled: at a charge of +1, a state that holds its electron may be missing. (+1/0) isn't settled: at a charge of +1, a state that holds its electron may be missing. It isn't known whether the defect can turn negative.", "At a charge of +3, it has 6 O at 2.24 to 2.36 Å and 1 F at 2.26 Å, and one O atom has moved 1.0 Å off its site. At a charge of +2, with one unpaired electron and 61% of the atoms' spin on one Se, it has 6 O at 2.10 to 2.53 Å and 1 F at 2.35 Å, and 2 O atoms have moved 0.7 to 0.9 Å off their sites.", "Formation energy, not settled: 5.22 eV with the Fermi level in mid-gap (−2.49 eV at the valence-band top and 10.13 eV or less at the conduction-band bottom), under the conditions of growth that favour the defect most, with a chemical potential, counted from the element at 0 K, of −7.96 eV for Lu, in equilibrium with elemental Se, solid LuF₃ (structure by analogy), solid Lu₃(SeO₃)₄F and solid Lu₃O₂F₅ from the Materials Project. Under the conditions that favour it least, it costs 1.18 eV more. Where the energy is below zero, the defect would form until it had moved the Fermi level. These energies put the crystal 2 meV per atom above its competing phases of other formulas, which is within the functional's error, so it is taken as level with them, which narrows the chemical potentials' range or fixes them.", "At a charge of +3 the defect can capture an electron from the conduction-band bottom, which frees 3.11 eV. Its luminescence isn't settled, since its levels aren't, so these numbers are only for information. The atoms then move, by 6.6 amu^½ Å in mass-weighted distance, and give 1.92 eV to phonons, so the emission peaks at 1.20 eV. Of that relaxation, 0.41 eV is the correction for the cell's size, mostly for the ions' polarisation beyond it. The motion and its forces are only those within the cell. By the forces that set off that motion, the phonons' mean energy is 36 meV, and so the Huang–Rhys factor is 53. That makes the band 0.62 eV wide at half its height in the cold, and 0.80 eV at 300 K. The two states' parabolas cross 0.19 eV up, which is the classical barrier to capture without light. Any error in HSE06's gap passes into these energies.", "At a charge of +3 and +1 at least one starting structure didn't settle, or rearranged the whole cell, and is left out.", "These further numbers aren't settled. A state at a charge of +1 isn't counted, since the whole cell rearranged. If it is counted, then by r²SCAN's own states, at +3, +2 and +1, the metastable (+2/+1) lies 1.43 eV above the valence-band top, and (+3/+1) lies 1.86 eV above the valence-band top. The formation energy in mid-gap is then 3.94 eV, under the conditions of growth that favour the defect most.", "Another form of this crystal is 1 meV per atom lower, so this one may be unstable to a distortion that this supercell can't hold."], "on_the_method": {"known_error": "This sort of defect wasn't checked systematically, but donors' levels deeper than 0.1 eV were 0.4 eV from measured ones on average, and anion vacancies' 0.6 eV; formation energies were 0.5 eV off for Schottky and Frenkel pairs, nearly all in halides, and a like calculation of neutral oxygen vacancies was 0.8 eV off."}}, "run_times": {"this_property": ["Our DFT code, r²SCAN single point (12 atoms, 48 k-points): 7 s on 4 vCPUs (AMD EPYC).", "Our DFT code, HSE06 single point with band energies (12 atoms, 36 k-points, bands at 2 k-points): 46 s on 16 vCPUs (Intel Xeon).", "Our DFT code, r²SCAN single point with band energies (12 atoms, 112 k-points, bands at 4 k-points): 7 s on 4 vCPUs (AMD EPYC).", "Our DFT code, r²SCAN DFPT Γ-point phonons, permittivity and Born charges with their ground state (12 atoms, 48 k-points, further k-points of its own for the field's response): 30 s on 16 vCPUs (AMD EPYC).", "pydefect, finite-size charge corrections, 11 runs: 2 to 3 s each on 4 vCPUs (AMD EPYC), summing to 27 s.", "Its runs, timed or not, include those on the perfect crystal, and any on an element, but not those behind its hull of competing phases."]}}